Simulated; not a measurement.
{"formula": "LaSbO4", "space_group": "P2_1/c", "property": "point defect", "of": {"defect": "N on O's site", "site": ["O", "4e", 0.2563, 0.5638, 0.4722]}, "method": {"name": "HSE06 supercell at one k-point, with the atoms held where r²SCAN left them after a search in PBEsol, and corrected for its size", "program": "VASP 6.6.1, with our DFT code for the band gap and the permittivities, and pydefect 0.10.1 for the correction", "known_error": "Only two deep acceptors' levels were checked, which were 0.06 and 0.13 eV deeper than measured."}, "notes": ["VASP then ran HSE06 on three of the defect's structures and on the perfect cell, with the atoms held. Those are the states that were stable in r²SCAN or might become so, and the hybrid hasn't tested any other charge. The valence-band top is the perfect cell's highest level, moved by r²SCAN's step from its k-point to the true top, and the gap of 5.0 eV is HSE06's by our DFT code. These values leave out spin–orbit coupling, which hardly changes the ground state's gap.", "Only the nearest neighbours are listed, so longer bonds may be left out.", "The remaining notes are on the crystal's structure and ground state.", "The gap in r²SCAN is typically 20 to 30% too narrow, by our tests."], "caution": "Some of these results are doubtful; see the notes after them.", "structure": {"cell": {"a": 5.421, "b": 5.095, "c": 13.672, "beta": 109.52}, "sites": [["La", "4e", 0.1553, 0.1994, 0.1638], ["Sb", "4e", 0.4189, 0.2485, 0.4306], ["O", "4e", 0.0877, 0.1244, 0.333], ["O", "4e", 0.2563, 0.5638, 0.4722], ["O", "4e", 0.3632, 0.0714, 0.5552], ["O", "4e", 0.4948, 0.1045, 0.8136]], "relaxed_in": "r²SCAN", "starting_structure": "a calculated one from the Materials Project"}, "values": {"host_band_gap_eV": 4.96, "stable_charges": [0, -1], "transition_levels": [{"charges": "0/-1", "above_valence_band_eV": 2.07, "below_conduction_band_eV": 2.89}]}, "ground_state": {"method": "r²SCAN", "program": "our DFT code", "energy_above_hull_meV_per_atom": 0, "magnetic_order": "none"}, "notes_on_the_results": {"notes": ["Charges from +1 to −1 were calculated, in a supercell of 96 atoms whose images lie 10.8 Å apart. There, at one mean-value k-point, away from Γ, VASP relaxed ten defect structures with PBEsol, and then, with r²SCAN, the best at each charge that the defect held. A relaxation stops, often at its first step in the second functional, once it is predicted to gain under 4 meV more in the first or 8 meV in the second, and that gain is counted. One that runs out of steps may have up to 50 meV left. The size correction (after Kumagai and Oba) uses a static permittivity of 12.4 to 18.3 by axis. Of three sites it is on the one that is lowest at a charge of −1, by 0.03 and 0.56 eV in PBEsol. Its other charges were started only there, and on another site its levels may differ. Of the four sites that O has, only three were calculated.", "As the Fermi level rises through the gap, the defect's charge goes from 0 to −1. (0/−1) lies 2.07 eV above the valence-band top and 2.89 eV below the conduction-band bottom. No positive state was found to be stable in the gap (though the crossing (+1/0) lies only 0.48 eV inside the valence band).", "Counting from the valence-band top, the study from r²SCAN's energies, in the same gap, has (+1/0) at 0.23 eV; (0/−1) at 2.08 eV.", "At a charge of −1, it has 2 Sb at 2.01 Å and 1 La at 2.44 Å, where O had 2 Sb at 2.00 to 2.05 Å and 1 La at 2.48 Å. At a charge of 0, with one unpaired electron and 80% of the atoms' spin on one N, it has 2 Sb at 2.08 Å and 1 La at 2.54 Å, where O had 2 Sb at 2.00 to 2.05 Å and 1 La at 2.48 Å.", "At a charge of +1, HSE06 leaves a force of 1.2 eV/Å, net of any in the perfect cell, on an atom of a localised state that misses being stable by 0.48 eV, so that state might gain up to some tenths of an eV by relaxing.", "HSE06 often makes so wide a gap too narrow, by a few tenths of an eV or, in the widest, by over 2 eV, so levels may lie further from one edge or both than is given, and one just inside the true gap may be missed.", "The remaining notes are on the crystal's structure and ground state.", "Only estimates put some other structures of this formula higher, so one may still be lower. They rest partly on a stored DFT result in ABINIT's r²SCAN, shifted by a fit to the scale of our DFT code's r²SCAN, and partly on a structure that a learned potential relaxed, and DFT didn't."]}, "run_times": {"this_property": ["Our DFT code, r²SCAN single point (24 atoms, 32 k-points): 17 s on 4 vCPUs (AMD EPYC).", "Our DFT code, HSE06 single point (24 atoms, 18 k-points): 1.7 min on 16 vCPUs (AMD EPYC).", "Our DFT code, r²SCAN single point with band energies (24 atoms, 60 k-points, bands at 4 k-points): 11 s on 16 vCPUs (AMD EPYC).", "Our DFT code, r²SCAN DFPT Γ-point phonons, permittivity and Born charges with their ground state (24 atoms, 32 k-points, further k-points of its own for the field's response): 80 s on 16 vCPUs (AMD EPYC).", "pydefect, finite-size charge corrections, 12 runs: 2 to 3 s each on 4 vCPUs (AMD EPYC), summing to 29 s.", "Its runs, timed or not, include those on the perfect crystal, and the semilocal search for the defect's structures."]}}